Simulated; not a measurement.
{"series": "Cl on the dangling bonds in a stack of GeO₂ on Ge(001)", "what_changes": "the site", "about": "These values are gathered from the members' own records, and the series may have further members that aren't given here. A pair of members is compared in the methods that have both. The methods disagree on it if two put it in opposite orders, each by more than any stated margin, and it's otherwise too close to tell if one is within that margin. Signs are counted likewise. A percentage is null where the mean size is within the margin. Agreement between methods doesn't show that they're right.", "quantities": [{"quantity": "the binding energy against the free atoms or radicals, in eV, with the Fermi level at mid-gap in Ge", "methods_and_checks": ["Plane-wave PAW DFT, with waves that fade out about a cutoff of 510 eV and end at 561, the one k-point (¼, ¼, ¼) and 0.01 eV of Gaussian smearing. The meta-GGA r²SCAN and the screened hybrid HSE06 each relaxed all the atoms, at a fixed lattice. The learned potential PET-MAD proposed the forms. Each defect is in its lowest held charge, and a group such as OH is whole unless a note says otherwise. A layer's band edges are calculated apart, in the same functional on a k-mesh, and lined up by the potential at its inner atoms. They are the bulk material's, and lack a thin layer's confinement, though a monolayer's are those of the lone sheet. A crystal's have r²SCAN's shift from spin–orbit coupling, which nothing else has, and a glass's lie in the tails of its bands. Against 10 measured activation energies of H₂'s reaction with dangling bonds and of the H's loss, with zero-point terms, HSE06 was 0.35 eV off on average (16% of their size). That missed our marks, but beat predicting no change between like cases. The others' mean misses were: HISS 0.36 eV (17%), r²SCAN 0.39 eV (18%). At the Si and Ge of a channel, its barriers counted from H₂ in the gas were on average 0.33 eV too low (21%), and its energies to free an H atom 0.48 eV too high (18%). Some of the measured barriers count from H₂ dissolved in the oxide, which could move that first error by 0.1 eV (6%) either way. Those are all in Si, SiGe, SiC or SiO₂, and no other material's, passivant's or step's energy was checked. r²SCAN's anharmonic X–H stretches were on average 2.6% from 12 measured ones, some of them on free surfaces. That failed our check, as it did no better between like cases than predicting no change. Against 10 measured levels of dangling bonds at Si and SiC under SiO₂, HSE06 was 0.58 eV off on average (28% of the gap). That failed our check, as it did no better between like cases than predicting no change. On Si its +1/0 levels were on average 0.31 eV too low (28%), and its 0/−1 levels 0.13 eV too high (12%). On SiC those of a C adatom over a second-layer C, which may not be the measured centre, were 2.01 eV too high (62%). Against 46 measured levels of main-group defects in bulk crystals, placed in the middle of such stacks' channels, HSE06 gave a value for 43, and was 0.13 eV off on average (7% of the gap). That missed our marks, but beat predicting no change between like cases. Against 24 measured levels of transition metals placed likewise, HSE06 was 0.18 eV off on average (13% of the gap). That passed our check. Against 9 measured levels in insulators, which are less surely assigned, HSE06 gave a value for 7, and was 0.54 eV off on average (8% of the insulator's calculated gap), mostly too low. That missed our marks, but beat predicting no change between like cases. Against 36 measured valence offsets at insulators, HSE06 was 0.73 eV off on average (36% of their size), mostly too low. That missed our marks, but beat predicting no change between like cases. HSE06's isotropic hyperfine couplings were a median of 22% from 9 measured ones. That missed our marks, but beat predicting no change between like cases. For GeO₂ on Ge(001), the HSE06 barrier for holes from Ge into amorphous GeO₂, as a mean over its interfaces, is 0.64 eV (16%) under the median of 3 laboratories' measurements, which span 0.9 eV. "], "members": [{"member": "a dangling bond on Ge, backed by three Ge, at H101, 1.5 Å into the Ge from interface 2, Ge(001) under GeO₂", "note": "At mid-gap HSE06 has the charge −1 when bare, and 0 with the passivant. The stack was built round an H atom at this site, so a larger passivant may have less room than one that was there as the insulator grew.", "HSE06": 2.33, "HISS": 2.5, "r²SCAN": 2.5}, {"member": "a dangling bond on Ge, backed by three Ge, at H102, 1.4 Å into the Ge from interface 2, Ge(001) under GeO₂", "note": "At mid-gap HSE06 has the charge −1 when bare, and 0 with the passivant. The stack was built round an H atom at this site, so a larger passivant may have less room than one that was there as the insulator grew.", "HSE06": 1.96, "HISS": 2.16, "r²SCAN": 2.13}, {"member": "a dangling bond on Ge, backed by three Ge, at H98, 0.8 Å into the Ge from interface 1, Ge(001) under GeO₂", "note": "At mid-gap HSE06 has the charge −1 when bare, and 0 with the passivant. The stack was built round an H atom at this site, so a larger passivant may have less room than one that was there as the insulator grew.", "HSE06": 2.47, "HISS": 2.68, "r²SCAN": 2.62}, {"member": "a dangling bond on Ge, backed by three O, at H104, 3.6 Å into the amorphous GeO₂ from interface 2, Ge(001) under GeO₂", "note": "The stack was built round an H atom at this site, so a larger passivant may have less room than one that was there as the insulator grew. Bare: In r²SCAN charge 0 lies 0.48 eV lower, by its relaxation alone, once the defect has moved to a site nearby, which isn't counted here.", "HSE06": 3.36, "HISS": 3.54, "r²SCAN": 3.48}, {"member": "a dangling bond on Ge, backed by two Ge and one O, at H99, 0.8 Å into the Ge from interface 1, Ge(001) under GeO₂", "note": "At mid-gap HSE06 has the charge −1 when bare, and 0 with the passivant. The stack was built round an H atom at this site, so a larger passivant may have less room than one that was there as the insulator grew.", "HSE06": 2.55, "HISS": 2.72, "r²SCAN": 2.75}], "agreement": {"margin": 0.05, "all methods": {"on_each_member's_sign": {"agree": 5, "disagree": 0}, "on_each_pair's_order": {"agree": 9, "disagree": 0, "too_close_to_tell": 1}}, "HISS against HSE06": {"on_each_member's_sign": {"agree": 5, "disagree": 0}, "on_each_pair's_order": {"agree": 9, "disagree": 0, "too_close_to_tell": 1}, "mean_difference": 0.186, "mean_absolute_difference_as_percent_of_the_mean_size": 7.3, "mean_absolute_difference_in_changes_between_members_as_percent_of_their_mean_size": 3.6}, "r²SCAN against HSE06": {"on_each_member's_sign": {"agree": 5, "disagree": 0}, "on_each_pair's_order": {"agree": 10, "disagree": 0}, "mean_difference": 0.162, "mean_absolute_difference_as_percent_of_the_mean_size": 6.4, "mean_absolute_difference_in_changes_between_members_as_percent_of_their_mean_size": 6.0}}}, {"quantity": "the energy that passivation takes up, in eV, with atoms exchanged with their elements and the Fermi level at mid-gap in Ge", "methods_and_checks": ["Plane-wave PAW DFT, with waves that fade out about a cutoff of 510 eV and end at 561, the one k-point (¼, ¼, ¼) and 0.01 eV of Gaussian smearing. The meta-GGA r²SCAN and the screened hybrid HSE06 each relaxed all the atoms, at a fixed lattice. The learned potential PET-MAD proposed the forms. Each defect is in its lowest held charge, and a group such as OH is whole unless a note says otherwise. A layer's band edges are calculated apart, in the same functional on a k-mesh, and lined up by the potential at its inner atoms. They are the bulk material's, and lack a thin layer's confinement, though a monolayer's are those of the lone sheet. A crystal's have r²SCAN's shift from spin–orbit coupling, which nothing else has, and a glass's lie in the tails of its bands. Against 10 measured activation energies of H₂'s reaction with dangling bonds and of the H's loss, with zero-point terms, HSE06 was 0.35 eV off on average (16% of their size). That missed our marks, but beat predicting no change between like cases. The others' mean misses were: HISS 0.36 eV (17%), r²SCAN 0.39 eV (18%). At the Si and Ge of a channel, its barriers counted from H₂ in the gas were on average 0.33 eV too low (21%), and its energies to free an H atom 0.48 eV too high (18%). Some of the measured barriers count from H₂ dissolved in the oxide, which could move that first error by 0.1 eV (6%) either way. Those are all in Si, SiGe, SiC or SiO₂, and no other material's, passivant's or step's energy was checked. r²SCAN's anharmonic X–H stretches were on average 2.6% from 12 measured ones, some of them on free surfaces. That failed our check, as it did no better between like cases than predicting no change. Against 10 measured levels of dangling bonds at Si and SiC under SiO₂, HSE06 was 0.58 eV off on average (28% of the gap). That failed our check, as it did no better between like cases than predicting no change. On Si its +1/0 levels were on average 0.31 eV too low (28%), and its 0/−1 levels 0.13 eV too high (12%). On SiC those of a C adatom over a second-layer C, which may not be the measured centre, were 2.01 eV too high (62%). Against 46 measured levels of main-group defects in bulk crystals, placed in the middle of such stacks' channels, HSE06 gave a value for 43, and was 0.13 eV off on average (7% of the gap). That missed our marks, but beat predicting no change between like cases. Against 24 measured levels of transition metals placed likewise, HSE06 was 0.18 eV off on average (13% of the gap). That passed our check. Against 9 measured levels in insulators, which are less surely assigned, HSE06 gave a value for 7, and was 0.54 eV off on average (8% of the insulator's calculated gap), mostly too low. That missed our marks, but beat predicting no change between like cases. Against 36 measured valence offsets at insulators, HSE06 was 0.73 eV off on average (36% of their size), mostly too low. That missed our marks, but beat predicting no change between like cases. HSE06's isotropic hyperfine couplings were a median of 22% from 9 measured ones. That missed our marks, but beat predicting no change between like cases. For GeO₂ on Ge(001), the HSE06 barrier for holes from Ge into amorphous GeO₂, as a mean over its interfaces, is 0.64 eV (16%) under the median of 3 laboratories' measurements, which span 0.9 eV. "], "members": [{"member": "a dangling bond on Ge, backed by three Ge, at H101, 1.5 Å into the Ge from interface 2, Ge(001) under GeO₂", "note": "At mid-gap HSE06 has the charge −1 when bare, and 0 with the passivant. The stack was built round an H atom at this site, so a larger passivant may have less room than one that was there as the insulator grew.", "HSE06": -1.02, "HISS": -1.3, "r²SCAN": -1.2}, {"member": "a dangling bond on Ge, backed by three Ge, at H102, 1.4 Å into the Ge from interface 2, Ge(001) under GeO₂", "note": "At mid-gap HSE06 has the charge −1 when bare, and 0 with the passivant. The stack was built round an H atom at this site, so a larger passivant may have less room than one that was there as the insulator grew.", "HSE06": -0.66, "HISS": -0.95, "r²SCAN": -0.84}, {"member": "a dangling bond on Ge, backed by three Ge, at H98, 0.8 Å into the Ge from interface 1, Ge(001) under GeO₂", "note": "At mid-gap HSE06 has the charge −1 when bare, and 0 with the passivant. The stack was built round an H atom at this site, so a larger passivant may have less room than one that was there as the insulator grew.", "HSE06": -1.16, "HISS": -1.48, "r²SCAN": -1.33}, {"member": "a dangling bond on Ge, backed by three O, at H104, 3.6 Å into the amorphous GeO₂ from interface 2, Ge(001) under GeO₂", "note": "The stack was built round an H atom at this site, so a larger passivant may have less room than one that was there as the insulator grew. Bare: In r²SCAN charge 0 lies 0.48 eV lower, by its relaxation alone, once the defect has moved to a site nearby, which isn't counted here.", "HSE06": -2.06, "HISS": -2.33, "r²SCAN": -2.18}, {"member": "a dangling bond on Ge, backed by two Ge and one O, at H99, 0.8 Å into the Ge from interface 1, Ge(001) under GeO₂", "note": "At mid-gap HSE06 has the charge −1 when bare, and 0 with the passivant. The stack was built round an H atom at this site, so a larger passivant may have less room than one that was there as the insulator grew.", "HSE06": -1.25, "HISS": -1.52, "r²SCAN": -1.46}], "agreement": {"margin": 0.05, "all methods": {"on_each_member's_sign": {"agree": 5, "disagree": 0}, "on_each_pair's_order": {"agree": 9, "disagree": 0, "too_close_to_tell": 1}}, "HISS against HSE06": {"on_each_member's_sign": {"agree": 5, "disagree": 0}, "on_each_pair's_order": {"agree": 9, "disagree": 0, "too_close_to_tell": 1}, "mean_difference": -0.286, "mean_absolute_difference_as_percent_of_the_mean_size": 23.3, "mean_absolute_difference_in_changes_between_members_as_percent_of_their_mean_size": 4.0}, "r²SCAN against HSE06": {"on_each_member's_sign": {"agree": 5, "disagree": 0}, "on_each_pair's_order": {"agree": 10, "disagree": 0}, "mean_difference": -0.172, "mean_absolute_difference_as_percent_of_the_mean_size": 14.0, "mean_absolute_difference_in_changes_between_members_as_percent_of_their_mean_size": 6.3}}}]}